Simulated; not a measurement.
{"formula": "Ag9In2Bi", "space_group": "P4/mmm", "property": "Bader charges", "method": {"name": "r²SCAN, with Bader's analysis of the density", "program": "our DFT code", "known_error": "In our tests on over 100 crystals, our DFT code's and VASP's mean charges of an element differed by 0.01 e in the median, and by about 0.3 e at most, in perchlorates, where our DFT code's match a calculation with all the electrons."}, "notes": ["Sites are numbered by element in the order of the structure's list, and are given only where an element's atoms differ by 0.05 e or more.", "A Bader charge is not an oxidation state: in a salt it's usually smaller, and in an alloy it also counts how the atoms share the space.", "Our own script averages the atoms' charges, and gives any maximum of the density on a bond between two like atoms of a non-metal or metalloid to those atoms.", "Electrons between the atoms, as in an electride, count as an atom's unless the density has a maximum there.", "The values leave out spin–orbit coupling."], "structure": {"cell": {"a": 4.214, "c": 12.87}, "sites": [["Ag", "1a", 0, 0, 0], ["Ag", "2e", 0, 0.5, 0.5], ["Ag", "2g", 0, 0, 0.3389], ["Ag", "4i", 0, 0.5, 0.1777], ["In", "2h", 0.5, 0.5, 0.337], ["Bi", "1c", 0.5, 0.5, 0]], "relaxed_in": "r²SCAN", "starting_structure": "a calculated one from the Alexandria database"}, "values": {"mean_charges_e": {"Ag": -0.11, "In": 0.44, "Bi": 0.1}, "charges_of_unlike_sites_e": {"Ag1": -0.05, "Ag2": -0.14, "Ag3": -0.13, "Ag4": -0.1}, "mean_basin_volumes_Å3": {"Ag": 18.6, "In": 18.5, "Bi": 24.2}}, "ground_state": {"method": "r²SCAN", "program": "our DFT code", "energy_above_hull_meV_per_atom": 43, "magnetic_order": "none"}, "run_times": {"this_property": ["Our DFT code, r²SCAN single point with Bader charges (12 atoms, 384 k-points): 46 s on 4 vCPUs (Intel Xeon)."]}}